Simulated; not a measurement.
{"formula": "Hf3Al3C5", "space_group": "P6_3/mmc", "property": "dilute substitutional solute", "of": {"solute": "Ag"}, "method": {"name": "r²SCAN supercell, relaxed in a fixed cell and corrected for its strain", "program": "dft", "known_error": "In pure non-magnetic metals, plain r²SCAN missed 22 measured heats of solution by 0.13 eV on average and up to 0.5, 32 changes of volume by 0.6 Å³ and up to 3.8, with transition metals' the worst, and 18 bindings with a vacancy by 0.07 eV and up to 0.2, and all three heats at saturation were 0.3 to 0.7 eV too high; no compound was checked."}, "notes": ["One atom of Ag took the place of one of Al or Hf or C in a supercell of 154 atoms that repeats every 8.8 Å, and the atoms were relaxed in the fixed cell. Each of seven unlike sites was calculated.", "An element's sites are numbered in the order in which the structure lists them.", "The values leave out spin–orbit coupling."], "caution": "Some of these results are doubtful; see the notes after them.", "structure": {"cell": {"a": 3.319, "c": 27.392}, "sites": [["Hf", "2a", 0, 0, 0], ["Hf", "4f", "1/3", "2/3", 0.5944], ["Al", "2b", 0, 0, 0.25], ["Al", "4f", "1/3", "2/3", 0.1765], ["C", "2c", "1/3", "2/3", 0.25], ["C", "4e", 0, 0, 0.151], ["C", "4f", "1/3", "2/3", 0.0497]], "relaxed_in": "r²SCAN", "starting_structure": "a calculated one from the Materials Project"}, "values": {"replaces": "Al", "site": ["Al", "4f", "1/3", "2/3", 0.1765], "heat_of_solution_from_its_element_eV": 2.73, "chemical_potential_of_the_replaced_atom_for_that_heat_from_its_element_eV": -0.42, "heat_of_solution_at_saturation_eV": 2.73, "change_of_volume_Å3_per_solute_atom": 6.3}, "ground_state": {"method": "r²SCAN", "program": "dft", "energy_above_hull_meV_per_atom": 0, "magnetic_order": "none"}, "notes_on_the_results": {"notes": ["Its heat of solution on Al2 is 2.73 eV, counted from fcc Ag (space group Fm-3m). That is for the growth of the host that favours the solute most, with a chemical potential, counted from the element at 0 K, of −0.42 eV for Al, in equilibrium with elemental C and solid Hf₄Al₃C₆ (structure by analogy). The heat would be 3.50 eV on Hf2, 4.17 eV on Al1, 4.67 eV on C2, 5.07 eV on Hf1, 5.43 eV on C3 and 6.64 eV on C1, in the growth that favours each. So those differences needn't be site preferences. The Ag prefers the site of Al2 to that of Hf2 by 0.81 eV where the host is grown poorest in Al, the site of Al2 to that of Hf2 by 0.73 eV where it is poorest in Hf, and the site of Al2 to that of Hf2 by 1.00 eV where it is poorest in C. None of the compounds of Ag that were calculated would form first in that growth, so the heat at saturation is the same. The higher the heat at saturation, the less dissolves.", "With the Ag on Al2, relaxing moves the nearest atoms: 4 C by 0.21 Å outwards. The Ag ends 0.02 Å off the site, and as nearest neighbours has 4 C at 2.22 to 2.26 Å. By the cell's stress and the host's bulk modulus, each atom of Ag would swell the crystal by 6.3 Å³, or 53% of a mean atom's volume. The Ag has next to no moment.", "On Hf2 the Ag would change the volume by +3.9 Å³, and has 6 C at 2.29 to 2.86 Å. On Al1 it would change the volume by +6.8 Å³, and has 3 C at 2.14 Å. On C2 it would change the volume by +15.3 Å³, and has 4 Al at 2.38 to 2.65 Å and 3 Hf at 2.76 Å. On Hf1 it would change the volume by +5.3 Å³, and has 6 C at 2.50 Å.", "No site between the atoms was calculated. Each cell was relaxed again after the Ag had been pushed 0.3 Å off its place, so that no symmetry could hold it. That lowered the cell's energy by 1.87 eV for the lone Ag on C1, and the results above are for that form. A lower form may still have been missed. Zero-point motion and the entropy of vibrations are left out."]}, "run_times": {"this_property": ["Choice of a supercell, 2 runs: 2 s each on 16 vCPUs (AMD EPYC).", "r²SCAN single point (22 atoms, 1,029 k-points): 1.8 min on 16 vCPUs (AMD EPYC).", "r²SCAN single point, 22 runs: from 79 s (154 atoms, 9 k-points, spin-polarised) to 11 min (154 atoms, 147 k-points) on 16 vCPUs (AMD EPYC), summing to 1.9 h.", "r²SCAN single point, 2 runs (154 atoms, 147 k-points): 13 to 22 min each on 32 vCPUs (Intel Xeon).", "r²SCAN relaxation in a fixed cell, 22 runs (154 atoms, 9 k-points): from 54 s (5 steps) to 7.6 min (15 steps) on 16 vCPUs, summing to 57 min.", "Together these used 65 vCPU-hours.", "Its runs, timed or not, include those on the perfect crystal, but not any shared ones behind its elements' energies and its competing phases."]}}